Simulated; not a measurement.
{"formula": "ScZr5Al3", "space_group": "P6_3/mcm", "property": "electric field gradients and quadrupole couplings", "method": {"name": "r²SCAN", "program": "dft", "known_error": "In our tests on 74 crystals, none a known magnet or with a U, 83 quadrupole couplings lay typically 10% from the measured ones, but small ones can be far off, and in four salts with nearly degenerate d orbitals Fe's Mössbauer splittings were mostly 1.6 to 3 times too large."}, "notes": ["The gradients are for atoms at rest. Vzz is the tensor's principal value of largest size. A coupling is the size of eQVzz/h, for the isotope's tabulated quadrupole moment Q (Stone, IAEA, INDC(NDS)-0833, 2021). A site's number counts its element's sites in the structure's order.", "The gradients are those of the magnetic state, whose order, uneven filling of the orbitals or slight distortion can give a site a gradient or an asymmetry that the structure's symmetry forbids. Where it makes a site's atoms differ, the largest is given. An NQR line leaves out the hyperfine field of that order, which would split it.", "The remaining notes are on the crystal's structure and ground state.", "r²SCAN can give a metal moments that are too large, or that the real one lacks, and can choose the wrong order."], "caution": "Some of these results are doubtful; see the notes after them.", "values": {"sites": {"Sc": {"Vzz_1e21_V_per_m2": 0.66, "asymmetry": 0.0, "isotope": "45Sc", "quadrupole_coupling_size_MHz": 3.52, "highest_NQR_line_MHz": 0.753}, "Zr1": {"Vzz_1e21_V_per_m2": 3.28, "asymmetry": 0.0, "isotope": "91Zr", "quadrupole_coupling_size_MHz": 14.0, "highest_NQR_line_MHz": 4.19}, "Zr2": {"Vzz_1e21_V_per_m2": -4.57, "asymmetry": 0.29, "isotope": "91Zr", "quadrupole_coupling_size_MHz": 19.4, "highest_NQR_line_MHz": 5.74}, "Al": {"Vzz_1e21_V_per_m2": 0.59, "asymmetry": 0.85, "Vzz_axis": "along c (towards a neighbouring Zr)", "isotope": "27Al", "quadrupole_coupling_size_MHz": 2.08, "highest_NQR_line_MHz": 0.564}}}, "structure": {"cell": {"a": 8.496, "c": 5.943}, "sites": [["Sc", "2b", 0, 0, 0], ["Zr", "4d", "1/3", "2/3", 0], ["Zr", "6g", 0.3313, 0, 0.25], ["Al", "6g", 0.6626, 0, 0.25]], "relaxed_in": "r²SCAN", "starting_structure": "a calculated one from the Alexandria database"}, "ground_state": {"method": "r²SCAN", "program": "dft", "energy_above_hull_meV_per_atom": 18, "magnetic_order": "ferromagnetic"}, "notes_on_the_results": {"notes": ["By Löwdin's projections, Al's p orbital along the axis of Vzz holds 0.84 electrons, and the two across it 0.88 each on average. These counts move charge from anions to cations, so they compare only between sites with like neighbours, and to about 0.03 electron. In our tests an imbalance of under 0.2 electron followed the gradient poorly.", "At Sc, Zr1 and Zr2, a coarser mesh of k-points may change the gradient by up to a quarter, or by 0.04 × 10²¹ V/m² where it is small.", "Where the asymmetry is near 1, Vzz's sign and axis say little."]}, "run_times": {"this_property": ["r²SCAN single point with electric field gradients, 2 runs (18 atoms, spin-polarised): 35 s (324 k-points) and 52 s (704 k-points) on 16 vCPUs (AMD EPYC).", "r²SCAN single point (18 atoms, 432 k-points, spin-polarised): 43 s on 16 vCPUs (AMD EPYC).", "Together these used 35 vCPU-minutes."]}}